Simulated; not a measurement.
{"material": "LaLuO₃/LaScO₃ on LaInO₃(001)", "family": "junctions of perovskite oxides", "design": {"substrate": "LaInO3", "face": "001", "first": "LaLuO3", "second": "LaScO3"}, "junction": "LaLuO₃/LaScO₃ on LaInO₃(001)", "structure": "perovskite", "substrate": "LaInO₃", "face": "(001)", "method": {"program": "dft", "version": "0.2.0 for most permittivities and relaxations of superlattices", "settings": "PAW at 520 eV. Each layer is relaxed in r²SCAN as a strained bulk crystal. Its band edges are those of a dielectric-dependent hybrid, which is PBE0 with its share of exact exchange set once to the inverse of the layer's electronic permittivity in r²SCAN. r²SCAN adds the shifts from a finer k-mesh and from spin–orbit coupling. The potentials at the atoms of an r²SCAN superlattice line up the two layers, whose middles are held while the interfaces relax, and the barriers are the mean of its two interfaces'."}, "check_against_measurements": {"summary": "The barrier for holes was compared with five measured junctions (Schafranek et al., 2011; Treske et al., 2015; Baniecki et al., 2017; Kim et al., 2019; Hoffmann et al., 2026), which are too few for a verdict. Two of the five are photoemission values that their authors think 0.3 and 0.4 eV too small, and two more junctions were left out since laboratories disagree. Its mean error was 0.58 eV in a value, more than the measured values' mean size of 0.34 eV, and 0.43 eV in a change between two junctions, which beats predicting no change (0.73 eV) only through one of the five. Two barriers calculated as 1.1 eV were measured as 0.16 and 0.30 eV, and one calculated as −0.54 eV as 0.15 eV. HSE06, which hadn't been chosen beforehand, did better on the same five, with 0.37 eV in a value and 0.16 eV in a change. The barrier for electrons did worse than predicting no change, with a mean error of 1.2 eV on six junctions, whose values were derived from valence offsets and gaps, or from tunnelling fits that their authors call underestimates (Kim et al., 2017 and 2019; Cho et al., 2021). Alloys and the gaps are unchecked.", "properties": {"barrier for holes": {"bar": "missed, with too few cases, an error in a change of 0.43 eV, against a bar of 0.35 and 0.73 for predicting no change, and an error in a value of 0.58 eV, against a bar of 0.17", "least_change_taken_as_resolved": "0.75 eV"}}, "failed": {"barrier for electrons": "an error in a change of 0.83 eV, against a bar of 0.13 and 0.27 for predicting no change"}}, "warnings": "An alloy is one small ordered cell, the interfaces are undoped, and the atoms don't vibrate. Whether a layer could be grown, or would relax its strain, separate or take another structure, is untested. Each bulk layer keeps a centre of inversion, so a ferroelectric is calculated unpolarised. The superlattice's free planes can polarise. In five junctions with a titanate, barring their moves in the plane changed the r²SCAN line-up by up to 0.05 eV. Relaxed in the DFT code's r²SCAN, eleven alloys' lattice constants lay from 0.1% below to 0.8% above the interpolated ones, so an alloy's strains can be out by that much. Two B cations in equal amounts are in rock-salt order, whose gap may be far from a random alloy's. The layers share an AO plane at one interface and a BO₂ plane at the other, and the barriers are the mean of the two. Those planes leave no charge even where the cations' valences differ, so any electron gas is left out.", "definitions": "The barrier for electrons is the second layer's conduction edge less the first's, and that for holes is the first's valence edge less the second's. Of the four methods, the last is the result, and the only one that the check against measurements speaks of. The substrate only sets the lattice in the plane. Strain is positive under tension, against a lattice that in an alloy is interpolated linearly between calculated ones.", "barriers_from_the_first_layer_into_the_second_eV": {"r²SCAN": {"electrons": -0.734, "holes": 0.477}, "HSE06": {"electrons": -0.779, "holes": 0.138}, "dielectric-dependent hybrid": {"electrons": -0.838, "holes": 0.079}, "that hybrid with spin–orbit coupling": {"electrons": -0.837, "holes": 0.278}}, "calculated_alignment": "staggered (type II)", "layers": [{"material": "LaLuO₃", "is_an_ordered_model_of_an_alloy": false, "strains_along_the_cell_vectors_in_the_plane_percent": [-1.28, -1.28], "principal_strains_in_the_plane_percent": [-1.28, -1.28], "strain_along_the_growth_percent": 1.24, "mean_bonds_A": {"Lu–O": 2.201}, "warning": "The spin–orbit shift of a valence edge with Lu 4f in it is r²SCAN's, and is too large. In LaLuO₃ the DFT code gives 0.21 eV in r²SCAN, and 0.04 eV in the hybrid itself.", "mean_B_O_B_angles_degrees": {"in the plane": 142.5, "across the plane": 141.6}, "electronic_permittivity_r2scan": 4.37, "share_of_exact_exchange": 0.229, "orbitals_of_the_edges_r2scan": {"valence": {"O 2p": 0.664, "Lu 5p": 0.007, "Lu 4f": 0.291, "La 5p": 0.005, "La 5d": 0.025, "La 4f": 0.008}, "conduction": {"O 2p": 0.018, "Lu 5d": 0.311, "La 5d": 0.126, "La 4f": 0.545}}, "gap_eV": {"r²SCAN": 4.585, "HSE06": 6.299, "dielectric-dependent hybrid": 6.814, "that hybrid with spin–orbit coupling": 6.608}, "structure_before_relaxing_A": {"symbols": ["O", "O", "O", "O", "O", "O", "O", "O", "O", "O", "O", "O", "Lu", "Lu", "Lu", "Lu", "La", "La", "La", "La"], "cell": [[5.839, 0.0, 0.0], [0.0, 5.839, 0.0], [0.0, 0.0, 8.430158]], "positions": [[1.313775, 1.605725, -0.210756], [4.233275, 1.313775, 0.210756], [1.605725, 4.525225, -0.210756], [4.525225, 4.233275, 0.210756], [0.291947, 0.0, 2.107539], [2.627553, 2.9195, 2.107539], [1.313775, 1.605725, 4.425835], [4.233275, 1.313775, 4.004323], [1.605725, 4.525225, 4.425835], [4.525225, 4.233275, 4.004323], [-0.291947, 0.0, 6.322618], [3.211447, 2.9195, 6.322618], [0.0, 0.0, 0.0], [2.9195, 2.9195, 0.0], [0.0, 0.0, 4.215079], [2.9195, 2.9195, 4.215079], [2.9195, 0.0, 2.107539], [0.0, 2.9195, 2.107539], [2.9195, 0.0, 6.322618], [0.0, 2.9195, 6.322618]]}, "structure_after_relaxing_A": {"symbols": ["O", "O", "O", "O", "O", "O", "O", "O", "O", "O", "O", "O", "Lu", "Lu", "Lu", "Lu", "La", "La", "La", "La"], "cell": [[5.839, 0.0, 0.0], [0.0, 5.839, 0.0], [0.0, 0.0, 8.468865]], "positions": [[1.152584, 1.769421, 7.919944], [4.072084, 1.150079, 0.548921], [1.766916, 4.688921, 7.919944], [4.686416, 4.069579, 0.548921], [0.686302, 0.26695, 2.117216], [2.233198, 3.18645, 2.117216], [1.152584, 1.769421, 4.783353], [4.072084, 1.150079, 3.685512], [1.766916, 4.688921, 4.783353], [4.686416, 4.069579, 3.685512], [5.152698, -0.26695, 6.351649], [3.605802, 2.65255, 6.351649], [0.0, -0.0, -0.0], [2.9195, 2.9195, -0.0], [0.0, -0.0, 4.234432], [2.9195, 2.9195, 4.234432], [3.002387, -0.259673, 2.117216], [-0.082887, 2.659827, 2.117216], [2.836613, 0.259673, 6.351649], [0.082887, 3.179173, 6.351649]]}}, {"material": "LaScO₃", "is_an_ordered_model_of_an_alloy": false, "strains_along_the_cell_vectors_in_the_plane_percent": [1.85, 1.85], "principal_strains_in_the_plane_percent": [1.85, 1.85], "strain_along_the_growth_percent": -1.52, "mean_bonds_A": {"Sc–O": 2.123}, "mean_B_O_B_angles_degrees": {"in the plane": 149.7, "across the plane": 145.3}, "electronic_permittivity_r2scan": 4.63, "share_of_exact_exchange": 0.216, "orbitals_of_the_edges_r2scan": {"valence": {"O 2p": 0.976, "La 5p": 0.006, "La 5d": 0.01}, "conduction": {"O 2p": 0.02, "Sc 3d": 0.629, "La 5d": 0.094, "La 4f": 0.256}}, "gap_eV": {"r²SCAN": 4.328, "HSE06": 5.658, "dielectric-dependent hybrid": 6.055, "that hybrid with spin–orbit coupling": 6.049}, "structure_before_relaxing_A": {"symbols": ["O", "O", "O", "O", "O", "O", "O", "O", "O", "O", "O", "O", "Sc", "Sc", "Sc", "Sc", "La", "La", "La", "La"], "cell": [[5.839, 0.0, 0.0], [0.0, 5.839, 0.0], [0.0, 0.0, 8.018373]], "positions": [[1.313775, 1.605725, -0.200476], [4.233275, 1.313775, 0.200476], [1.605725, 4.525225, -0.200476], [4.525225, 4.233275, 0.200476], [0.291925, 0.0, 2.004593], [2.627575, 2.9195, 2.004593], [1.313775, 1.605725, 4.209663], [4.233275, 1.313775, 3.80871], [1.605725, 4.525225, 4.209663], [4.525225, 4.233275, 3.80871], [-0.291925, 0.0, 6.01378], [3.211425, 2.9195, 6.01378], [0.0, 0.0, 0.0], [2.9195, 2.9195, 0.0], [0.0, 0.0, 4.009186], [2.9195, 2.9195, 4.009186], [2.9195, 0.0, 2.004593], [0.0, 2.9195, 2.004593], [2.9195, 0.0, 6.01378], [0.0, 2.9195, 6.01378]]}, "structure_after_relaxing_A": {"symbols": ["O", "O", "O", "O", "O", "O", "O", "O", "O", "O", "O", "O", "Sc", "Sc", "Sc", "Sc", "La", "La", "La", "La"], "cell": [[5.839, 0.0, 0.0], [0.0, 5.839, 0.0], [0.0, 0.0, 7.983397]], "positions": [[1.202129, 1.728747, 7.567553], [4.121629, 1.190753, 0.415844], [1.717371, 4.648247, 7.567553], [4.636871, 4.110253, 0.415844], [0.590585, 0.202235, 1.995849], [2.328915, 3.121735, 1.995849], [1.202129, 1.728747, 4.407543], [4.121629, 1.190753, 3.575854], [1.717371, 4.648247, 4.407543], [4.636871, 4.110253, 3.575854], [5.248415, -0.202235, 5.987548], [3.510085, 2.717265, 5.987548], [0.0, 0.0, -0.0], [2.9195, 2.9195, -0.0], [-0.0, -0.0, 3.991699], [2.9195, 2.9195, 3.991699], [2.965991, -0.24694, 1.995849], [-0.046491, 2.67256, 1.995849], [2.873009, 0.24694, 5.987548], [0.046491, 3.16644, 5.987548]]}}], "superlattice": {"thicknesses_A": {"LaLuO₃": 23.3, "LaScO₃": 25.9}, "atoms_held": [1, 3, 6, 8, 11, 14, 17, 20, 23, 26, 29, 31, 34, 36, 39, 42, 45, 48, 51, 53, 56, 59, 63, 66, 70, 73, 76, 79, 82, 85, 89, 92, 95, 98, 102, 105, 108, 111, 115, 118], "structure_before_relaxing_A": {"symbols": ["O", "O", "O", "O", "O", "O", "O", "O", "O", "O", "O", "O", "O", "O", "O", "O", "O", "O", "O", "O", "O", "O", "O", "O", "O", "O", "O", "O", "O", "O", "O", "O", "O", "Lu", "Lu", "Lu", "Lu", "Lu", "Lu", "Lu", "Lu", "Lu", "Lu", "Lu", "La", "La", "La", "La", "La", "La", "La", "La", "La", "La", "La", "O", "O", "O", "O", "O", "O", "O", "O", "O", "O", "O", "O", "O", "O", "O", "O", "O", "O", "O", "O", "O", "O", "O", "O", "O", "O", "O", "O", "O", "O", "O", "O", "O", "O", "O", "O", "O", "O", "O", "Sc", "Sc", "Sc", "Sc", "Sc", "Sc", "Sc", "Sc", "Sc", "Sc", "Sc", "Sc", "Sc", "La", "La", "La", "La", "La", "La", "La", "La", "La", "La", "La", "La", "La"], "cell": [[5.839, 0.0, 0.0], [0.0, 5.839, 0.0], [0.0, 0.0, 49.235419]], "positions": [[1.152584, 1.769421, 48.686498], [1.152584, 1.769421, 7.919944], [1.152584, 1.769421, 16.388809], [4.072084, 1.150079, 9.017786], [4.072084, 1.150079, 17.486651], [1.766916, 4.688921, 48.686498], [1.766916, 4.688921, 7.919944], [1.766916, 4.688921, 16.388809], [4.686416, 4.069579, 9.017786], [4.686416, 4.069579, 17.486651], [0.686302, 0.26695, 2.117216], [0.686302, 0.26695, 10.586081], [0.686302, 0.26695, 19.054946], [2.233198, 3.18645, 2.117216], [2.233198, 3.18645, 10.586081], [2.233198, 3.18645, 19.054946], [1.152584, 1.769421, 4.783353], [1.152584, 1.769421, 13.252218], [1.152584, 1.769421, 21.721083], [4.072084, 1.150079, 3.685512], [4.072084, 1.150079, 12.154377], [4.072084, 1.150079, 20.623242], [1.766916, 4.688921, 4.783353], [1.766916, 4.688921, 13.252218], [1.766916, 4.688921, 21.721083], [4.686416, 4.069579, 3.685512], [4.686416, 4.069579, 12.154377], [4.686416, 4.069579, 20.623242], [5.152698, 5.57205, 6.351649], [5.152698, 5.57205, 14.820514], [3.605802, 2.65255, 6.351649], [3.605802, 2.65255, 14.820514], [3.605802, 2.65255, 23.289379], [0.0, 0.0, 0.0], [0.0, 0.0, 8.468865], [0.0, 0.0, 16.93773], [2.9195, 2.9195, 8.468865], [2.9195, 2.9195, 16.93773], [0.0, 0.0, 4.234432], [0.0, 0.0, 12.703297], [0.0, 0.0, 21.172162], [2.9195, 2.9195, 4.234432], [2.9195, 2.9195, 12.703297], [2.9195, 2.9195, 21.172162], [3.002387, 5.579327, 2.117216], [3.002387, 5.579327, 10.586081], [3.002387, 5.579327, 19.054946], [5.756113, 2.659827, 2.117216], [5.756113, 2.659827, 10.586081], [5.756113, 2.659827, 19.054946], [2.836613, 0.259673, 6.351649], [2.836613, 0.259673, 14.820514], [0.082887, 3.179173, 6.351649], [0.082887, 3.179173, 14.820514], [0.082887, 3.179173, 23.289379], [1.202129, 1.728747, 24.869384], [1.202129, 1.728747, 32.852781], [1.202129, 1.728747, 40.836178], [4.121629, 1.190753, 25.701072], [4.121629, 1.190753, 33.684469], [4.121629, 1.190753, 41.667866], [4.121629, 1.190753, 0.415844], [1.717371, 4.648247, 24.869384], [1.717371, 4.648247, 32.852781], [1.717371, 4.648247, 40.836178], [4.636871, 4.110253, 25.701072], [4.636871, 4.110253, 33.684469], [4.636871, 4.110253, 41.667866], [4.636871, 4.110253, 0.415844], [0.590585, 0.202235, 27.281077], [0.590585, 0.202235, 35.264474], [0.590585, 0.202235, 43.247871], [2.328915, 3.121735, 27.281077], [2.328915, 3.121735, 35.264474], [2.328915, 3.121735, 43.247871], [1.202129, 1.728747, 29.692771], [1.202129, 1.728747, 37.676168], [1.202129, 1.728747, 45.659565], [4.121629, 1.190753, 28.861082], [4.121629, 1.190753, 36.844479], [4.121629, 1.190753, 44.827876], [1.717371, 4.648247, 29.692771], [1.717371, 4.648247, 37.676168], [1.717371, 4.648247, 45.659565], [4.636871, 4.110253, 28.861082], [4.636871, 4.110253, 36.844479], [4.636871, 4.110253, 44.827876], [5.248415, 5.636765, 23.289379], [5.248415, 5.636765, 31.272776], [5.248415, 5.636765, 39.256173], [5.248415, 5.636765, 47.23957], [3.510085, 2.717265, 31.272776], [3.510085, 2.717265, 39.256173], [3.510085, 2.717265, 47.23957], [0.0, 0.0, 25.285228], [0.0, 0.0, 33.268625], [0.0, 0.0, 41.252022], [2.9195, 2.9195, 25.285228], [2.9195, 2.9195, 33.268625], [2.9195, 2.9195, 41.252022], [2.9195, 2.9195, -0.0], [0.0, 0.0, 29.276927], [0.0, 0.0, 37.260324], [0.0, 0.0, 45.243721], [2.9195, 2.9195, 29.276927], [2.9195, 2.9195, 37.260324], [2.9195, 2.9195, 45.243721], [2.965991, 5.59206, 27.281077], [2.965991, 5.59206, 35.264474], [2.965991, 5.59206, 43.247871], [5.792509, 2.67256, 27.281077], [5.792509, 2.67256, 35.264474], [5.792509, 2.67256, 43.247871], [2.873009, 0.24694, 23.289379], [2.873009, 0.24694, 31.272776], [2.873009, 0.24694, 39.256173], [2.873009, 0.24694, 47.23957], [0.046491, 3.16644, 31.272776], [0.046491, 3.16644, 39.256173], [0.046491, 3.16644, 47.23957]]}, "structure_after_relaxing_A": {"symbols": ["O", "O", "O", "O", "O", "O", "O", "O", "O", "O", "O", "O", "O", "O", "O", "O", "O", "O", "O", "O", "O", "O", "O", "O", "O", "O", "O", "O", "O", "O", "O", "O", "O", "Lu", "Lu", "Lu", "Lu", "Lu", "Lu", "Lu", "Lu", "Lu", "Lu", "Lu", "La", "La", "La", "La", "La", "La", "La", "La", "La", "La", "La", "O", "O", "O", "O", "O", "O", "O", "O", "O", "O", "O", "O", "O", "O", "O", "O", "O", "O", "O", "O", "O", "O", "O", "O", "O", "O", "O", "O", "O", "O", "O", "O", "O", "O", "O", "O", "O", "O", "O", "Sc", "Sc", "Sc", "Sc", "Sc", "Sc", "Sc", "Sc", "Sc", "Sc", "Sc", "Sc", "Sc", "La", "La", "La", "La", "La", "La", "La", "La", "La", "La", "La", "La", "La"], "cell": [[5.839, 0.0, 0.0], [0.0, 5.839, 0.0], [0.0, 0.0, 49.235419]], "positions": [[1.203293, 1.799173, 48.817839], [1.152584, 1.769421, 7.919944], [1.156411, 1.768455, 16.383953], [4.072084, 1.150079, 9.017786], [4.077462, 1.159354, 17.495661], [1.792294, 4.663518, 48.821811], [1.766916, 4.688921, 7.919944], [1.762938, 4.688009, 16.384149], [4.686416, 4.069579, 9.017786], [4.680759, 4.078918, 17.495844], [0.6732, 0.266205, 2.151715], [0.686302, 0.26695, 10.586081], [0.692571, 0.27507, 19.052361], [2.256698, 3.174814, 2.095876], [2.233198, 3.18645, 10.586081], [2.227233, 3.193947, 19.052597], [1.15012, 1.775286, 4.783995], [1.152584, 1.769421, 13.252218], [1.134697, 1.791978, 21.719573], [4.064483, 1.149314, 3.676201], [4.072084, 1.150079, 12.154377], [4.070698, 1.153437, 20.637547], [1.762916, 4.689463, 4.776502], [1.766916, 4.688921, 13.252218], [1.786981, 4.713067, 21.716987], [4.686543, 4.072159, 3.673533], [4.686416, 4.069579, 12.154377], [4.689967, 4.071576, 20.640142], [5.145759, 5.571889, 6.35679], [5.152698, 5.57205, 14.820514], [3.60631, 2.65264, 6.347225], [3.605802, 2.65255, 14.820514], [3.5557, 2.684993, 23.28185], [0.015543, 0.00883, 0.069261], [0.0, 0.0, 8.468865], [0.001454, 0.003579, 16.938528], [2.9195, 2.9195, 8.468865], [2.917671, 2.923237, 16.938489], [-0.012251, 0.006282, 4.246349], [0.0, 0.0, 12.703297], [0.014609, 0.005438, 21.166783], [2.921644, 2.920208, 4.227026], [2.9195, 2.9195, 12.703297], [2.904022, 2.925527, 21.165891], [2.990006, 5.583378, 2.096929], [3.002387, 5.579327, 10.586081], [3.007874, 5.585203, 19.062604], [5.760484, 2.67837, 2.102135], [5.756113, 2.659827, 10.586081], [5.749314, 2.664847, 19.062435], [2.830691, 0.260754, 6.348628], [2.836613, 0.259673, 14.820514], [0.083628, 3.179397, 6.352298], [0.082887, 3.179173, 14.820514], [0.060073, 3.16915, 23.309676], [1.212806, 1.712319, 24.868783], [1.202129, 1.728747, 32.852781], [1.203733, 1.729275, 40.835936], [4.128743, 1.189957, 25.716717], [4.121629, 1.190753, 33.684469], [4.123508, 1.190746, 41.666479], [4.061589, 1.210375, 0.521037], [1.707822, 4.632361, 24.870637], [1.717371, 4.648247, 32.852781], [1.718479, 4.647603, 40.837109], [4.630722, 4.109132, 25.715396], [4.636871, 4.110253, 33.684469], [4.638709, 4.110538, 41.665201], [4.624818, 4.075443, 0.52849], [0.58657, 0.195465, 27.279506], [0.590585, 0.202235, 35.264474], [0.59523, 0.204115, 43.245298], [2.333035, 3.113632, 27.27923], [2.328915, 3.121735, 35.264474], [2.333848, 3.12306, 43.252986], [1.199006, 1.727289, 29.689344], [1.202129, 1.728747, 37.676168], [1.214245, 1.725816, 45.664548], [4.118553, 1.182967, 28.866776], [4.121629, 1.190753, 36.844479], [4.13382, 1.202918, 44.823122], [1.72002, 4.646799, 29.688632], [1.717371, 4.648247, 37.676168], [1.719018, 4.647627, 45.661387], [4.639294, 4.102398, 28.866983], [4.636871, 4.110253, 36.844479], [4.636799, 4.115485, 44.815494], [5.203459, 5.605595, 23.281919], [5.249506, 5.63424, 31.273312], [5.248415, 5.636765, 39.256173], [5.226957, 5.623631, 47.219331], [3.508616, 2.714618, 31.273296], [3.510085, 2.717265, 39.256173], [3.530765, 2.711775, 47.267267], [-0.015229, -0.0066, 25.281344], [0.0, 0.0, 33.268625], [0.001697, 0.000699, 41.251163], [2.931826, 2.914469, 25.281446], [2.9195, 2.9195, 33.268625], [2.92091, 2.920114, 41.253954], [2.906562, 2.929967, 0.064821], [-0.001553, -0.005008, 29.276498], [0.0, 0.0, 37.260324], [0.001267, 4e-05, 45.238788], [2.920088, 2.914909, 29.276534], [2.9195, 2.9195, 37.260324], [2.931543, 2.925329, 45.254087], [2.960194, 5.586504, 27.286857], [2.965991, 5.59206, 35.264474], [2.969649, 5.593095, 43.247884], [5.795489, 2.665658, 27.286882], [5.792509, 2.67256, 35.264474], [5.796253, 2.674273, 43.244383], [2.855777, 0.251855, 23.310056], [2.873912, 0.245051, 31.27298], [2.873009, 0.24694, 39.256173], [2.875514, 0.264176, 47.235771], [0.04525, 3.164272, 31.273146], [0.046491, 3.16644, 39.256173], [0.058406, 3.166946, 47.228288]]}}, "run_times": ["r²SCAN relaxation of a strained layer in the DFT code, 4 runs (20 atoms): 38 to 150 s each on 16 vCPUs (AMD EPYC, Intel Xeon).", "r²SCAN bands and permittivity of a strained layer in the DFT code, 2 runs (20 atoms): 95 to 203 s each on 16 vCPUs (Intel Xeon).", "r²SCAN, HSE06, dielectric-dependent hybrid and spin–orbit levels of a strained layer in the DFT code, 2 runs (20 atoms): 152 to 423 s each on 16 vCPUs (AMD EPYC, Intel Xeon).", "r²SCAN relaxation of the superlattice (120 atoms): 193 s on 16 vCPUs (AMD EPYC)."]}